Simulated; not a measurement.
{"fragment": "SiH2Cl2", "formula": "SiH2Cl2", "covered_by": "Rh*, 32 in the cell, or 20.2 a nm²", "face": "MnP-type RhSi(011)", "about": "Part of a network of reactions for the thermal atomic layer deposition of RhSi on itself. The slab was cut from the crystal at rev-vdW-DF2's lattice (a = 5.570, b = 3.107, c = 6.393 Å), and is 7.0 Å thick, with its lowest 50% of atoms held and Si outermost. In rev-vdW-DF2 it had the lowest surface energy of 38 endings of 9 low-index faces that aren't polar, each in its smallest cell, at chemical potentials midway between those of the film's equilibria with its two neighbouring solids. In rev-vdW-DF2's tests of this slab with Cl, CO and an adatom, a finer k-mesh than the energies' moved an energy of adsorption by up to 0.02 eV (1.2%), and more held layers by 0.05 eV (3.8%), where the percentages are of those energies' mean size. The film is taken to be this form of the crystal, though it may grow in another, or be amorphous.", "method": "Plane-wave PAW DFT in our DFT code. rev-vdW-DF2 made the structures and vibrations, from starts that learned potentials proposed, and r²SCAN+rVV10, optB88-vdW and RPBE are single points on those structures. optB88-vdW is close kin to rev-vdW-DF2, so their agreement shows little. RPBE has no dispersion, so it binds large fragments too weakly, to the slab and to each other. A star marks what is adsorbed. Energies are electronic, with no zero-point energy unless they say so. PET-MAD ran with D3 dispersion. The slab is Rh48Si48, with its lowest 48 atoms held, in a cell of 1.58 nm² by 27.5 Å, with a dipole correction. Its k-mesh is 2×2 shifted for structures and 2×2 shifted for energies, which are extrapolated from a Gaussian smearing of 0.2 eV. Each energy had a search for lower electronic states. rev-vdW-DF2's also tested for a magnet, and the other methods have spin only where it found one. In a bond or a structure the slab's atoms are marked (s) and the layer's (l), and z is from the slab's highest atom under the layer alone. Atoms count as bonded within 1.22 times the sum of their covalent radii plus 0.1 Å, and hollows of different stacking aren't told apart. Wavenumbers are with the slab held still, so by the reduced mass the stretch of a bond to one of its atoms is too low, by up to about half where that atom is much the lighter. The layer is held still too, so the stretch of a heavy atom's bond to one of its light atoms can be several times too low. The layer serves as the surface. Its atoms stay near their places in the lowest arrangement found in which all touch the slab, and none of the slab's moves by over about 1.8 Å. Each energy is taken against that layer alone. Whatever the equation names is added to the whole layer. Whether such a layer would form, or last at a process's temperature, isn't tested here.", "the_layer_alone_in_rev-vdW-DF2": {"copies_by_their_bonds": {"Rh to 4 Rh and 2 Si": 8, "Rh to 1 Rh and 2 Si": 8, "Rh to 1 Si": 8, "Rh to 1 Rh and 1 Si": 8}, "contacts_of_bonding_length_between_copies": {"Rh–Rh": 96}, "it_rebuilds_the_face": "It moves atoms of the slab by up to about 0.8 Å."}, "known_errors": ["Against 9 binding energies of H, O and small molecules on Ru, Rh and Ir, derived from measurements, the mean absolute error was 0.33 eV (29% of the mean size) in rev-vdW-DF2, 0.49 (43%) in r²SCAN+rVV10, 0.33 (29%) in optB88-vdW and 0.29 (25%) in RPBE. In rev-vdW-DF2, all of them were too strong. RPBE's error is mostly that of NH₃ and two alkanes, which it binds too weakly or not at all. In rev-vdW-DF2, 7 differences between them of over 0.2 eV (0.61 on average) were 25% off, and 100% had the right sign. So rev-vdW-DF2 missed our pass mark (0.2 eV and 25%, with differences under 50% off and 85% right in sign). Trends between faces are barely tested. No measured case had a halogen, a precursor or a large ligand, or was on Mo or a compound.", "That check is of clean faces. Among spectators only two values were checked, water's binding among O on Ru and CO's barrier to burning among O on Rh (with 0.44 of a layer, against the measured 0.5), and the mean absolute error was 0.18 eV (20% of the mean size) in rev-vdW-DF2, 0.33 (37%) in r²SCAN+rVV10, 0.18 (21%) in optB88-vdW and 0.27 (30%) in RPBE. These are too few for a pass.", "A lower arrangement may exist. A fragment that is no step's reactant has seldom had such a start.", "Of 161 random states and tops on covered faces, a search twice as long from another seed found one lower by over 0.1 eV for 29 (18%), by 1.12 eV at most, and only a higher one for 25. It found one for 1 of the 2 that had none.", "In 14 random cases with no spin in the narrower cells, VASP's r²SCAN+rVV10 gave the saddles' heights over their two ends within 0.008 eV of this program's on average (1.0% of their mean size), and 0.04 eV at worst."], "search": "The learned potential PET-MAD relaxed 112 starts. The starts brought the free molecule down onto the layer, so a lower form may lie behind a barrier. Another learned potential relaxed the lowest again, with more starts. DFT relaxed 4 of the proposed structures.", "reaction": "SiH2Cl2(g) → SiH2Cl2*", "its_energy_eV": {"covered": {"rev-vdW-DF2": -0.88, "r²SCAN+rVV10": -1.12, "optB88-vdW": -0.92, "RPBE": 0.09, "range": "1.21 eV, 161% of their mean size (0.24 eV without RPBE)", "signs": "differ, but only by RPBE's"}}, "in_rev-vdW-DF2": {"bonded": "Cl to 1 Rh (×2)", "bonds_to_the_slab_Å": {"Cl1–Rh(l)": [2.45], "Cl5–Rh(l)": [2.47]}, "own_bonds_Å": {"Cl1–Si2": 2.09, "Si2–H3": 1.48, "Si2–H4": 1.48, "Si2–Cl5": 2.09}, "bader_charge_e": 0.07, "bader_charges_e": {"Cl1": -0.69, "Si2": 2.68, "H3": -0.62, "H4": -0.62, "Cl5": -0.69}, "work_function_eV": {"the_layer_alone": 5.11, "with_it": 4.5}, "wavenumbers_cm-1": "26 41 48 88 139 144 173 451 492 507 639 782 846 2159 2205", "structure_Å": "Cl1 0.00 0.00 4.76; Si2 1.95 0.67 5.15; H3 2.91 -0.04 4.27; H4 2.12 0.50 6.62; Cl5 2.03 2.73 4.81; Rh(l) -0.57 0.56 2.45; Rh(l) 2.71 2.71 2.43"}, "notes": ["So that value says nothing of the layer's effect, and isn't given."], "doubts": ["Some of these results are doubtful; see the notes after them."], "notes_on_the_results": {"doubts": ["In rev-vdW-DF2 2 of 4 starts of SiH2Cl2* didn't stay as they were. The lowest of those became SiCl* + Cl* + 2 H*, 3.45 eV below the given state, which may be short-lived.", "On PET-MAD 111 of 112 starts of SiH2Cl2* broke up, so it may split as it lands. Its state is only the lowest that stayed whole."]}, "run_times": ["a search for a fragment's layers with the learned potential PET-MAD (132 atoms): 3,037 s on 16 vCPUs (AMD EPYC).", "anneals by molecular dynamics, and relaxations with a learned potential, and not DFT (128 atoms): 124 s on one shared H100.", "relaxations with a learned potential, and not DFT, 2 runs (128 to 133 atoms): 2 to 43 s each on one shared H100.", "rev-vdW-DF2 relaxation of a slab in our DFT code, 8 runs (128 to 133 atoms): 249 to 2,141 s each on 16 vCPUs (AMD EPYC, Intel Xeon).", "rev-vdW-DF2 single point on a slab in our DFT code, with a search for lower electronic states, 4 runs (128 to 133 atoms): 83 to 940 s each on 16 vCPUs (AMD EPYC, Intel Xeon).", "a search for a fragment's poses with the learned potential PET-MAD (133 atoms): 1,726 s on 16 vCPUs (Intel Xeon).", "r²SCAN+rVV10 single point on a slab in our DFT code, with a search for lower electronic states, 2 runs (128 to 133 atoms): 228 to 327 s each on 16 vCPUs (AMD EPYC).", "optB88-vdW single point on a slab in our DFT code, with a search for lower electronic states, 2 runs (128 to 133 atoms): 60 to 118 s each on 16 vCPUs (AMD EPYC, Intel Xeon).", "RPBE single point on a slab in our DFT code, with a search for lower electronic states, 2 runs (128 to 133 atoms): 65 to 76 s each on 16 vCPUs (Intel Xeon).", "rev-vdW-DF2 force constants of an adsorbate by finite differences in our DFT code (133 atoms): 1,593 s on 16 vCPUs (Intel Xeon)."]}